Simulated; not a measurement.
{"formula": "Co3Ge4", "space_group": "Pnma", "property": "plasma frequency and Fermi velocity", "method": {"name": "r²SCAN", "program": "The DFT code and BoltzTraP2 26.3.1", "known_error": "In our tests on 28 metals, its plasma frequencies missed the measured ones by 13% in the median and were mostly too high, most of all in the magnets Fe and FeSn, at 1.7 and 2.6 times the measured."}, "notes": ["BoltzTraP2 interpolated the bands from 110 irreducible k-points. The sums over the Fermi surface are at 300 K, without spin–orbit coupling. The plasma frequency is Drude's, unscreened. All electrons are taken to have one mean free path λ, which isn't calculated. Correlations that make electrons heavier are left out.", "The remaining notes are on the crystal's structure and ground state.", "r²SCAN puts the magnetic metals Cr, Fe and Co too low in energy beside many of their compounds, so one that has been made can seem unstable, most of all where that element is among its competing phases."], "values": {"plasma_frequency_eV": 2.67, "rms_fermi_velocity_1e5_m_per_s": 4.59, "resistivity_times_mean_free_path_1e-16_ohm_m2": 32.2, "lowest_plasma_frequency_eV": 1.44, "highest_plasma_frequency_eV": 3.73, "resistivity_times_mean_free_path_along_best_axis_1e-16_ohm_m2": 16.7, "resistivity_times_mean_free_path_along_worst_axis_1e-16_ohm_m2": 119}, "structure": {"cell": {"a": 18.575, "b": 3.575, "c": 5.692}, "sites": [["Co", "4c", 0.0337, 0.25, 0.1798], ["Co", "4c", 0.1761, 0.25, 0.0015], ["Co", "4c", 0.3237, 0.25, 0.1239], ["Ge", "4c", 0.1449, 0.25, 0.3865], ["Ge", "4c", 0.2629, 0.25, 0.7105], ["Ge", "4c", 0.41, 0.25, 0.4368], ["Ge", "4c", 0.4504, 0.25, 0.9784]], "relaxed_in": "r²SCAN", "starting_structure": "a guess, made by putting other elements into a known structure and scaling its cell"}, "ground_state": {"method": "r²SCAN", "program": "dft", "energy_above_hull_meV_per_atom": 88, "magnetic_order": "none"}, "notes_on_the_results": {"notes": ["The plasma frequency is 3.73 eV along b, 2.33 along c and 1.44 along a, with a root mean square of 2.67. On their own k-mesh, these sums have 0.18 states per eV and atom at the Fermi level.", "The resistivity times λ is 16.7 × 10⁻¹⁶ Ω m² along b, 40.5 along c and 119 along a, with a harmonic mean of 32.2.", "The remaining notes are on the crystal's structure and ground state.", "Another structure of this formula, one from Alexandria in space group C2/m, lies 11 meV per atom below the crystal."]}, "run_times": {"this_property": ["r²SCAN single point with band energies, 3 runs (28 atoms, 144 k-points): from 26 s (bands at 51 k-points) to 1.7 min (bands at 320 k-points) on 16 vCPUs (Intel Xeon), summing to 2.9 min.", "BoltzTraP2, band interpolation and Boltzmann transport, 2 runs (28 atoms, 10 bands): 3 s (51 irreducible k-points) and 3 s (110 irreducible k-points) on 4 vCPUs (AMD EPYC).", "Together these used 47 vCPU-minutes."]}}